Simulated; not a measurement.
{"material": "amorphous Hf₇₉Zr₁₅Ba₆ oxide", "nominal_atomic_percent": {"Ba": 2.04, "Hf": 26.87, "O": 65.99, "Zr": 5.1}, "how_its_cells_were_made": "The learned potential PET-MAD-S 1.6 cooled 6 melts of about 100 atoms (starting temperature 4200 to 4500 K) at 93 to 99 K/ps, with its pressure corrected to DFT's, to 45% of their starting temperature, and then to 300 K in a few ps. VASP, in r²SCAN+rVV10 without spin, then relaxed each glass's atoms and volume at 0 K. Springs kept the hot anions from pairing. So fast a quench leaves more disorder than a real glass has, and the composition may really crystallise or unmix.", "cell": "Number 1 of 6. One cell's values scatter about the glass's.", "atoms_in_the_cell": {"Ba": 2, "Hf": 27, "O": 66, "Zr": 5}, "structure": {"method": "A learned potential's quench, last relaxed in r²SCAN+rVV10 by our DFT code.", "cubic_cell_side_angstrom": 10.858, "positions_angstrom": {"Ba": [[2.28, 0.38, 2.67], [1.81, 5.37, 7.89]], "Hf": [[6.26, 0.45, 3.98], [3.49, 8.39, 9.0], [5.47, 9.02, 1.73], [10.61, 4.87, 1.9], [1.2, 1.51, 7.76], [4.82, 0.54, 9.81], [9.58, 3.69, 7.39], [8.16, 5.08, 10.45], [6.09, 2.82, 1.19], [9.78, 0.2, 4.23], [7.23, 8.74, 5.93], [4.57, 3.71, 5.02], [10.85, 9.82, 10.82], [2.86, 4.63, 2.39], [1.15, 8.97, 6.3], [8.92, 10.69, 7.99], [6.19, 6.12, 7.59], [1.1, 7.79, 3.37], [8.52, 7.86, 2.17], [4.19, 0.45, 6.56], [5.94, 5.84, 2.71], [8.07, 3.54, 4.32], [1.49, 3.13, 4.91], [9.9, 2.2, 10.26], [2.38, 2.51, 10.59], [6.56, 2.78, 8.13], [9.27, 7.4, 8.19]], "O": [[4.8, 6.83, 8.82], [7.24, 9.75, 2.63], [4.27, 5.33, 3.82], [5.54, 7.7, 3.48], [0.63, 0.95, 0.16], [0.35, 9.44, 4.35], [6.21, 3.65, 3.35], [7.73, 6.58, 9.19], [6.12, 4.64, 9.13], [6.16, 1.14, 2.15], [8.11, 2.17, 0.72], [5.41, 7.53, 6.22], [3.11, 2.89, 3.62], [10.0, 5.49, 8.27], [4.2, 8.73, 0.16], [0.79, 2.96, 9.33], [2.51, 1.52, 6.2], [10.41, 7.59, 6.39], [3.01, 8.35, 2.77], [0.58, 3.24, 6.73], [5.87, 2.22, 10.16], [2.98, 9.83, 5.69], [10.17, 8.93, 9.06], [1.49, 6.24, 1.86], [5.7, 4.45, 6.56], [8.62, 10.4, 5.89], [3.32, 3.94, 9.5], [5.71, 10.03, 5.57], [6.2, 10.31, 0.15], [10.19, 6.77, 3.23], [4.64, 10.15, 3.26], [0.78, 8.85, 1.6], [7.64, 5.68, 3.88], [3.64, 1.03, 0.48], [9.57, 4.56, 5.49], [4.43, 10.0, 8.27], [6.61, 4.82, 0.9], [9.9, 4.08, 0.19], [1.1, 4.62, 3.66], [4.15, 6.15, 1.39], [7.87, 3.07, 6.5], [2.17, 7.97, 7.65], [6.74, 7.38, 1.42], [8.35, 8.23, 4.32], [2.67, 1.09, 8.99], [9.18, 0.22, 10.14], [9.67, 0.12, 2.31], [8.4, 3.44, 9.13], [9.92, 1.7, 8.13], [8.06, 1.48, 4.15], [1.46, 3.61, 1.24], [0.37, 10.59, 7.19], [9.05, 9.06, 0.75], [7.32, 0.88, 8.23], [7.84, 8.92, 7.82], [0.33, 1.53, 4.38], [9.39, 3.74, 2.93], [2.18, 7.46, 5.02], [7.9, 6.75, 6.58], [2.75, 6.54, 10.07], [4.88, 1.73, 7.9], [1.83, 9.06, 10.16], [2.93, 4.18, 5.94], [9.16, 6.23, 1.02], [5.14, 1.68, 5.14], [4.16, 3.64, 1.07]], "Zr": [[2.48, 7.75, 0.8], [4.09, 8.36, 4.71], [7.97, 0.14, 1.05], [4.47, 5.28, 10.33], [9.25, 6.46, 5.02]]}}, "density": {"method": "The volume that VASP's r²SCAN+rVV10 gave after the learned potential's quench.", "known_error": "It was 4% from the measured density (root mean square) in 45 oxide glasses and dense films.", "g_per_cm3": 8.57}, "thermal_conductivity": {"method": "Calculated by the harmonic theory of Allen and Feldman, in r²SCAN+rVV10 without spin, by our plane-wave PAW DFT code. That relaxed the cell's atoms again at its volume, to 0.003 eV/Å, and found its force constants by perturbation theory, at 500 eV and Γ. They were interpolated to 4×4×4 wavevectors, with the long-ranged forces of the Born charges. A mode's diffusivity sums its couplings to the others by the heat flux, and we gave that sum's delta function a Gaussian's standard deviation of 1.1 meV, which is four spacings of the lower half of the modes. The modes have Bose–Einstein statistics, and the structure is frozen at every temperature. Anharmonicity, the long free paths of sound waves, any electrons' heat and a film's interfaces are left out.", "known_error": "It usually reads low, and it failed its check on films. For about 55 bulk oxide glasses at room temperature, it gave a median 0.8 of the measured value, and 0.65 to 1.1 for eight in ten. About a quarter of those were measured as diffusivities, which we multiplied by our own heat capacities. For 19 oxide and nitride films the median was 0.8 too, but that range was 0.5 to 1.6, and it predicted the changes between one laboratory's films no better than assuming none. In–Zn and In–Ga–Zn oxides read 0.45 to 0.75, and no oxide of Hf or Zr could be checked. Other temperatures are nearly unchecked, and the cold values can be much lower still, as Si₃N₄'s was at 100 K.", "at_300_k_w_per_m_k": 0.812, "along_x_y_and_z_at_300_k_w_per_m_k": [0.822, 0.819, 0.796], "by_temperature_w_per_m_k": {"100 K": 0.401, "150 K": 0.553, "200 K": 0.669, "250 K": 0.752, "300 K": 0.812, "400 K": 0.887, "500 K": 0.928, "600 K": 0.953}}, "dielectric_response": {"method": "Perturbation theory in r²SCAN+rVV10 by our DFT code, on a shifted 2×2×2 mesh, with the ions' part from the harmonic modes at Γ. One soft mode can dominate that part in a cell.", "known_error": "These weren't themselves checked against measurements. In 356 oxide cells both constants were a median 2% above those of a method in VASP, whose static constant erred by about 25% against measured oxides. That one was 1.6 to 1.8 times too high for five of nine films with much La or Zr, and only 0.4 to 0.6 of the four highest measured constants, those of Nb₂O₅, SrTa₂O₆, LaLuO₃ and a bismuth borate.", "electronic_dielectric_constant": 4.34, "static_dielectric_constant": 19.4, "mean_born_charges_e": {"Ba": 2.85, "Hf": 5.01, "O": -2.51, "Zr": 4.96}}, "run_times": ["r²SCAN+rVV10 relaxation, perturbation theory with a field and Allen–Feldman sums in our DFT code (100 atoms): 877 s on 16 vCPUs (AMD EPYC)."]}